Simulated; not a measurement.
{"formula": "C14H9BrN2O2", "space_group": "P2_1", "property": "refractive index and optical absorption", "method": {"name": "r²SCAN+rVV10 by independent particles, moved to HSE06's gap, without excitons, local fields, phonons or spin–orbit coupling", "program": "dft", "known_error": "In our tests on three crystals of molecules or rare-gas atoms the refractive index was 6 to 9% too high, partly because their relaxed cells are denser than the measured ones."}, "notes": ["Local fields, which are strong in a molecule or a molecular ion, would lower the index most along its bonds, and can halve the birefringence, though they hardly changed a carbonate's.", "The onsets rest on HSE06's gap, which is too narrow in such crystals, and leave out excitons, which lower a real edge and so take back much of that error, or reverse it. In our two tests, that gap lay 0.3 and 0.4 eV above the measured edge of absorption.", "Coordinates of k are in the reciprocal axes of the conventional cell.", "The remaining notes are on the crystal's structure and ground state.", "In a crystal of molecules, the gap in r²SCAN+rVV10 was typically 35 to 45% narrower than by G₀W₀ in our tests."], "structure": {"cell": {"a": 6.255, "b": 4.985, "c": 19.01, "beta": 97.92}, "sites": [["C", "2a", 0.0076, 0.0222, 0.3725], ["C", "2a", 0.0235, 0.882, 0.8001], ["C", "2a", 0.0377, 0.1934, 0.7264], ["C", "2a", 0.0466, 0.7992, 0.0817], ["C", "2a", 0.0689, 0.6742, 0.8524], ["C", "2a", 0.0934, 0, 0.1315], ["C", "2a", 0.0753, 0.7198, 0.5876], ["C", "2a", 0.1239, 0.4002, 0.6841], ["C", "2a", 0.164, 0.2737, 0.9532], ["C", "2a", 0.2827, 0.6443, 0.887], ["C", "2a", 0.291, 0.792, 0.6046], ["C", "2a", 0.3269, 0.443, 0.938], ["C", "2a", 0.34, 0.4756, 0.6998], ["C", "2a", 0.4244, 0.6724, 0.66], ["H", "2a", -0.0261, 0.8142, 0.5437], ["H", "2a", 0.1741, 0.9589, 0.386], ["H", "2a", 0.1714, 0.6621, 0.0699], ["H", "2a", 0.2, 0.1183, 0.9929], ["H", "2a", 0.2559, 0.0271, 0.1586], ["H", "2a", 0.3891, 0.9281, 0.8345], ["H", "2a", 0.4434, 0.3772, 0.7424], ["H", "2a", 0.4087, 0.2324, 0.3279], ["H", "2a", 0.4903, 0.4208, 0.965], ["O", "2a", 0.1791, 0.4273, 0.2304], ["O", "2a", 0.445, 0.8027, 0.8731], ["N", "2a", 0.169, 0.6362, 0.2797], ["N", "2a", 0.1633, 0.0412, 0.7761], ["Br", "2a", 0.4075, 1.0599, 0.5499]], "relaxed_in": "r²SCAN+rVV10", "starting_structure": "a measured one from the Crystallography Open Database"}, "values": {"refractive_index_at_long_wavelengths": 1.87, "electronic_permittivity": 3.51, "refractive_index_at_589_nm": 1.95, "refractive_index_at_589_nm_by_polarisation": {"at 12° from c": 1.89, "along b": 1.96, "at 20° from a": 1.99}, "birefringence_at_long_wavelengths": 0.101, "birefringence_at_589_nm": 0.107, "abbe_number": 15, "onset_of_direct_absorption_at_1_per_μm_eV": 3.87, "onset_above_band_gap_eV": 0.04, "onset_of_direct_absorption_at_10_per_μm_eV": 3.88, "direct_absorption_at_589_nm_per_μm": 0, "efficiency_of_an_ideal_solar_cell_0.5_μm_thick_by_direct_absorption_percent": 0.1}, "ground_state": {"method": "r²SCAN+rVV10", "program": "dft", "energy_above_hull_meV_per_atom": 322, "magnetic_order": "none"}, "notes_on_the_results": {"notes": ["Every transition is moved up by 0.75 eV, which makes the least direct gap 3.87 eV, as in HSE06. The band gap in HSE06 is 3.82 eV, and without phonons nothing is absorbed between the two.", "The transition across r²SCAN+rVV10's least direct gap, at a point near k = (0.49, 0.46, −0.51), is weak: its Kane energy 2|p|²/m is 0.20 eV, as a mean over polarisations. Several states lie at each end, and the Kane energy is summed over those at one end. The first transition at that point whose mean Kane energy is 1 eV or more lies 0.29 eV higher. But absorption is strong just above that gap, so the transition across the least direct gap doesn't describe the edge.", "The polarisations' onsets lie close together: their spread, from where one reaches 1 per μm to where all do, is 0.03 eV.", "Up to 11 eV, the mean ε₂, smoothed by 0.1 eV, has peaks of 3.4 at 4.2 eV, 5.6 at 4.8 eV, 3.4 at 5.6 eV and 2.6 at 6.3 eV.", "The remaining notes are on the crystal's structure and ground state.", "Its volume ends 7% smaller than in the measured structure from which it began. The calculation leaves out thermal and zero-point expansion."]}, "run_times": {"this_property": ["HSE06 single point with band energies (56 atoms, 12 k-points, bands at 10 k-points): 38 s on 16 vCPUs (AMD EPYC).", "r²SCAN+rVV10 single point with independent-particle optics (56 atoms, 32 k-points, 16-point k-mesh for the optics, 233 bands, k·p interpolation between the k-points): 31 s on 16 vCPUs (AMD EPYC).", "r²SCAN+rVV10 single point with independent-particle optics (56 atoms, 32 k-points, 1 k-point for the optics, 80 empty bands): 32 s on 16 vCPUs (AMD EPYC).", "Together these used 27 vCPU-minutes."]}}